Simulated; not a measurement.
{"formula": "LaPdAuSn2", "space_group": "I-4m2", "property": "Mössbauer parameters", "of": {"nucleus": "197Au"}, "method": {"name": "r²SCAN", "program": "dft", "known_error": "Those of linear gold(I) were 11 to 38% too small, and those of square-planar gold(III) up to 1.9 mm/s off, most of all where the measured one is near zero."}, "notes": ["Spin–orbit coupling is left out, which can move the gradients at and beside Au and Sn. In our tests it moved some heavy elements' by next to nothing, and Bi's in Bi₂Se₃ by over half."], "caution": "The crystal's structure or ground state is in some doubt; see the notes after the results.", "structure": {"cell": {"a": 4.659, "c": 10.973}, "sites": [["La", "2a", 0, 0, 0], ["Pd", "2c", 0, 0.5, 0.25], ["Au", "2d", 0, 0.5, 0.75], ["Sn", "4e", 0, 0, 0.3723]], "relaxed_in": "r²SCAN", "starting_structure": "a guess, made by putting other elements into a known structure and scaling its cell"}, "values": {"sites": {"Au": {"isomer_shift_mm_per_s": null, "quadrupole_splitting_mm_per_s": -0.38, "Vzz_1e21_V_per_m2": -3.56, "asymmetry": 0, "Vzz_axis": "along c"}}}, "ground_state": {"method": "r²SCAN", "program": "dft", "energy_above_hull_meV_per_atom": 65, "magnetic_order": "none"}, "notes_on_the_results": {"notes": ["The parameters are for atoms at rest. Velocities are for the γ ray of 77.3 keV. The splitting has the sign of eQVzz, for the ground level's tabulated quadrupole moment Q of +547 mb (Stone, IAEA, INDC(NDS)-0833, 2021).", "At Au the isomer shift comes out as +2.41 mm/s.", "By Löwdin's projections in the DFT code, Au's d orbitals hold 9.63 electrons, and dxy + dx²−y² − (dxz + dyz)/2 − dz² is +0.01, with z along the axis of Vzz. These counts move charge from anions to cations, so they compare only between sites with like neighbours, and to about 0.03 electron. A positive imbalance makes Vzz more positive, but uneven p orbitals, which aren't counted, often outweigh it.", "The isomer shift is against a source in Pt, from the density at the nucleus by a straight line that is fitted to the measured shifts of 12 sites. It misses those by nearly a fifth of their range, so the shift isn't given as a value.", "The remaining notes are on the crystal's structure and ground state.", "The crystal lies 65 meV per atom above another structure of this formula, one from OQMD in space group P2_1/m."]}, "run_times": {"this_property": ["r²SCAN single point with electric field gradients (5 atoms, 3,888 k-points): 2.8 min on 4 vCPUs (Intel Xeon).", "r²SCAN single point with electric field gradients on a coarser k-mesh as a check (5 atoms, 1,600 k-points): 36 s on 4 vCPUs (Intel Xeon).", "r²SCAN single point (5 atoms, 864 k-points): 50 s on 4 vCPUs (Intel Xeon).", "Together these used 17 vCPU-minutes."]}}